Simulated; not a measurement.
{"formula": "Li3Zr4F19", "space_group": "P-1", "property": "elastic stiffness", "method": {"name": "r²SCAN, from the stresses under strains of about 1% with the atoms relaxed, at 0 K", "program": "dft", "known_error": "In our tests of r²SCAN on semiconductors and insulators without moments, the bulk modulus was typically 6% from the measured one (167 crystals), and the shear modulus 4%, mostly too high (57)."}, "notes": ["The constants are the independent ones, in Voigt's notation, with x along a and y in the plane of a and b.", "The first three moduli are a polycrystal's, as Hill's means of Reuss's and Voigt's bounds, and they give the sound speeds and the Debye temperature. The hydrostatic bulk modulus is a single crystal's, in the limit of zero pressure. The minimum conductivity is Cahill's estimate of what vibrations alone would carry in the same solid fully disordered, at high temperature, and isn't the crystal's.", "An elastically stable crystal can still have unstable vibrations.", "The remaining notes are on the crystal's structure and ground state.", "The gap of a halide in r²SCAN is typically 25 to 35% too narrow, by our tests."], "structure": {"cell": {"a": 5.415, "b": 10.793, "c": 12.726, "alpha": 107.3, "beta": 92.37, "gamma": 103.09}, "sites": [["Li", "2i", 0.0235, 0.3408, 0.4422], ["Li", "2i", 0.0983, 1.0018, 0.2997], ["Li", "2i", 0.2156, 0.2406, 0.9881], ["Zr", "2i", 0.1668, 0.6246, 0.1294], ["Zr", "2i", 0.3617, 0.8834, 0.8665], ["Zr", "2i", 0.3987, 0.5522, 0.7091], ["Zr", "2i", 0.4365, 0.1622, 0.5539], ["F", "2i", 0.0016, 0.7753, 0.1524], ["F", "2i", 0.0867, 0.796, 0.9399], ["F", "2i", 0.1005, 0.4852, 0.7956], ["F", "2i", 0.1354, 0.4322, 0.0037], ["F", "2i", 0.1305, 0.95, 0.7882], ["F", "2i", 0.1748, 0.5069, 0.5692], ["F", "2i", 0.1577, 0.0837, 0.6274], ["F", "2i", 0.2063, 0.1816, 0.4353], ["F", "2i", 0.2333, 0.7173, 0.718], ["F", "2i", 0.2523, 0.7498, 0.4986], ["F", "2i", 0.2892, 0.3952, 0.3531], ["F", "2i", 0.3335, 0.7484, 0.2858], ["F", "2i", 0.3557, 0.0401, 0.2059], ["F", "2i", 0.3645, 0.0693, 0.9878], ["F", "2i", 0.374, 0.9818, 0.4168], ["F", "2i", 0.3572, 0.3479, 0.6285], ["F", "2i", 0.3964, 0.5174, 0.1868], ["F", "2i", 0.4548, 0.6949, 0.0599], ["F", "2i", 0.4599, 0.2817, 0.145]], "relaxed_in": "r²SCAN", "starting_structure": "a measured one from the Crystallography Open Database"}, "values": {"bulk_modulus_GPa": 37.8, "shear_modulus_GPa": 25.8, "young_modulus_GPa": 63.0, "poisson_ratio": 0.22, "elastically_stable": true, "elastic_constants_GPa": {"C11": 65.7, "C12": 14.0, "C13": 25.4, "C22": 61.3, "C23": 30.7, "C33": 87.3, "C44": 36.2, "C55": 30.9, "C66": 26.2, "C14": -4.9, "C15": -2.0, "C16": 6.1, "C24": 11.8, "C25": -6.8, "C26": -2.2, "C34": 8.6, "C35": 6.6, "C36": -0.5, "C45": 0.4, "C46": -8.9, "C56": -8.9}, "density_g_per_cm3": 3.61, "hydrostatic_bulk_modulus_GPa": 36.1, "bulk_modulus_bounds_GPa": [36.1, 39.4], "shear_modulus_bounds_GPa": [23.3, 28.3], "universal_anisotropy_index": 1.2, "bulk_over_shear_modulus": 1.46, "young_moduli_along_x_y_z_GPa": [54.9, 44.7, 62.2], "linear_compressibilities_along_x_y_z_per_TPa": [10.9, 12.8, 4.04], "longitudinal_sound_speed_km_per_s": 4.47, "transverse_sound_speed_km_per_s": 2.67, "mean_sound_speed_km_per_s": 2.96, "debye_temperature_K": 372, "minimum_lattice_thermal_conductivity_W_per_m_K": 0.98}, "ground_state": {"method": "r²SCAN", "program": "dft", "energy_above_hull_meV_per_atom": 21, "magnetic_order": "none"}, "run_times": {"this_property": ["r²SCAN relaxation in a fixed cell for the elastic constants, 13 runs (52 atoms, 36 k-points): from 45 s (4 steps) to 4.0 min (8 steps) on 16 vCPUs (Intel Xeon), summing to 26 min."]}}